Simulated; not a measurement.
{"material": "β-Al₁.₅In₀.₅O₃/β-Al₀.₂₅Ga₁.₇₅O₃ on β-Al₀.₂₅Ga₁.₇₅O₃(001)", "family": "junctions of β-Ga₂O₃'s alloys", "design": {"substrate": "beta-Al0.25Ga1.75O3", "face": "001", "first": "beta-Al1.5In0.5O3", "second": "beta-Al0.25Ga1.75O3"}, "junction": "β-Al₁.₅In₀.₅O₃/β-Al₀.₂₅Ga₁.₇₅O₃ on β-Al₀.₂₅Ga₁.₇₅O₃(001)", "structure": "β-gallia", "substrate": "β-Al₀.₂₅Ga₁.₇₅O₃", "face": "(001)", "method": {"program": "dft", "version": "0.2.0 for most permittivities and relaxations of superlattices", "settings": "PAW at 520 eV. Each layer is relaxed in r²SCAN as a strained bulk crystal. Its band edges are those of a dielectric-dependent hybrid, which is PBE0 with its share of exact exchange set once to the inverse of the layer's electronic permittivity in r²SCAN. r²SCAN adds the shifts from a finer k-mesh and from spin–orbit coupling. The potentials at the atoms of an r²SCAN superlattice line up the two layers, whose middles are held while the interfaces relax, and the barriers are the mean of its two interfaces'."}, "check_against_measurements": {"summary": "The barrier for electrons was compared with 10 measured junctions of β-(Al,Ga)₂O₃ on β-Ga₂O₃ (Bhuiyan et al., 2020, 2021 and 2023; Wakabayashi et al., 2018), each a valence offset from photoemission plus measured gaps, with up to 52% Al, which was rounded to eighths. Its mean error was 0.07 eV in a value and 0.12 eV in a change between two junctions, but nine of the ten come from one laboratory and are uncertain by 0.15 to 0.2 eV, and four are on (100), which isn't offered here since its calculated value depends by up to 0.2 eV on where the alloy's cell is cut. The barrier for holes, on which the type of alignment rests, failed its check, and the face's effect, alloys with In or more Al, other substrates and the gaps are unchecked.", "properties": {"barrier for electrons": {"bar": "met", "least_change_taken_as_resolved": "0.2 eV"}}, "failed": {"barrier for holes": "an error in a change of 0.133 eV, against a bar of 0.06 and 0.125 for predicting no change"}}, "warnings": "An alloy is one small ordered cell, the interfaces are undoped, and the atoms don't vibrate. Whether a layer could be grown, or would relax its strain, separate or take another structure, is untested.", "definitions": "The barrier for electrons is the second layer's conduction edge less the first's, and that for holes is the first's valence edge less the second's. Of the four methods, the last is the result, and the only one that the check against measurements speaks of. The substrate only sets the lattice in the plane. Strain is positive under tension, against a lattice that in an alloy is interpolated linearly between calculated ones.", "barriers_from_the_first_layer_into_the_second_eV": {"r²SCAN": {"electrons": -0.546, "holes": 0.036}, "HSE06": {"electrons": -0.433, "holes": 0.003}, "dielectric-dependent hybrid": {"electrons": -0.565, "holes": -0.263}, "that hybrid with spin–orbit coupling": {"electrons": -0.565, "holes": -0.264}}, "calculated_alignment": "straddling (type I)", "layers": [{"material": "β-Al₁.₅In₀.₅O₃", "is_an_ordered_model_of_an_alloy": true, "strains_along_the_cell_vectors_in_the_plane_percent": [-0.69, -0.4], "principal_strains_in_the_plane_percent": [-0.69, -0.4], "strain_along_the_growth_percent": 0.99, "mean_bonds_A": {"In–O": 2.136, "Al–O": 1.964, "Al–O in tetrahedra": 1.771}, "electronic_permittivity_r2scan": 3.22, "share_of_exact_exchange": 0.311, "orbitals_of_the_edges_r2scan": {"valence": {"O 2s": 0.005, "O 2p": 0.97, "Al 3p": 0.019}, "conduction": {"O 2s": 0.283, "O 2p": 0.094, "In 5s": 0.323, "In 5p": 0.02, "Al 3s": 0.271, "Al 3p": 0.008}}, "gap_eV": {"r²SCAN": 3.709, "HSE06": 4.769, "dielectric-dependent hybrid": 6.125, "that hybrid with spin–orbit coupling": 6.126}, "structure_before_relaxing_A": {"symbols": ["O", "O", "O", "O", "O", "O", "O", "O", "O", "O", "O", "O", "In", "Al", "In", "Al", "Al", "Al", "Al", "Al"], "cell": [[12.198, 0.0, 0.0], [0.0, 3.023, 0.0], [-1.304248, 0.0, 5.642131]], "positions": [[1.869203, 0.0, 0.620634], [7.968203, 1.5115, 0.620634], [5.715016, 0.0, 1.450028], [11.814016, 1.5115, 1.450028], [9.51779, 0.0, 2.465611], [3.41879, 1.5115, 2.465611], [1.375962, 0.0, 3.17652], [7.474962, 1.5115, 3.17652], [5.178736, 0.0, 4.192103], [-0.920264, 1.5115, 4.192103], [9.024549, 0.0, 5.021496], [2.925549, 1.5115, 5.021496], [7.641146, 0.0, 1.771629], [1.542146, 1.5115, 1.771629], [3.252606, 0.0, 3.870502], [9.351606, 1.5115, 3.870502], [10.832809, 0.0, 1.156637], [4.733809, 1.5115, 1.156637], [0.060943, 0.0, 4.485494], [6.159943, 1.5115, 4.485494]]}, "structure_after_relaxing_A": {"symbols": ["O", "O", "O", "O", "O", "O", "O", "O", "O", "O", "O", "O", "In", "Al", "In", "Al", "Al", "Al", "Al", "Al"], "cell": [[12.198, 0.0, 0.0], [0.0, 3.023, 0.0], [-1.248996, 0.0, 5.679471]], "positions": [[1.682692, 0.0, 0.552744], [8.026416, 1.5115, 0.525961], [5.530552, 0.0, 1.445175], [11.781086, 1.5115, 1.430267], [9.726202, 0.0, 2.578192], [3.292027, 1.5115, 2.245907], [1.222803, 0.0, 3.101279], [7.656977, 1.5115, 3.433564], [5.418453, 0.0, 4.234297], [-0.832082, 1.5115, 4.249205], [9.266312, 0.0, 5.126728], [2.922589, 1.5115, 5.153511], [7.658071, 0.0, 1.88507], [1.409677, 1.5115, 1.68534], [3.290934, 0.0, 3.794401], [9.539327, 1.5115, 3.994131], [10.900509, 0.0, 1.191567], [4.659964, 1.5115, 1.124579], [0.048496, 0.0, 4.487905], [6.28904, 1.5115, 4.554892]]}}, {"material": "β-Al₀.₂₅Ga₁.₇₅O₃", "is_an_ordered_model_of_an_alloy": true, "strains_along_the_cell_vectors_in_the_plane_percent": [0.0, 0.0], "principal_strains_in_the_plane_percent": [0.0, 0.0], "strain_along_the_growth_percent": -0.02, "mean_bonds_A": {"Al–O": 1.944, "Ga–O": 1.994, "Ga–O in tetrahedra": 1.844}, "electronic_permittivity_r2scan": 3.66, "share_of_exact_exchange": 0.273, "orbitals_of_the_edges_r2scan": {"valence": {"O 2p": 0.985, "Ga 4p": 0.006, "Ga 3d": 0.006}, "conduction": {"O 2s": 0.314, "O 2p": 0.026, "Al 3s": 0.04, "Ga 4s": 0.607, "Ga 4p": 0.013}}, "gap_eV": {"r²SCAN": 3.199, "HSE06": 4.338, "dielectric-dependent hybrid": 5.296, "that hybrid with spin–orbit coupling": 5.297}, "structure_before_relaxing_A": {"symbols": ["O", "O", "O", "O", "O", "O", "O", "O", "O", "O", "O", "O", "Al", "Ga", "Ga", "Ga", "Ga", "Ga", "Ga", "Ga"], "cell": [[12.198, 0.0, 0.0], [0.0, 3.023, 0.0], [-1.383838, 0.0, 5.617047]], "positions": [[1.860448, 0.0, 0.617875], [7.959448, 1.5115, 0.617875], [5.694562, 0.0, 1.443581], [11.793562, 1.5115, 1.443581], [9.483009, 0.0, 2.45465], [3.384009, 1.5115, 2.45465], [1.331153, 0.0, 3.162398], [7.430153, 1.5115, 3.162398], [5.1196, 0.0, 4.173466], [-0.9794, 1.5115, 4.173466], [8.953714, 0.0, 4.999172], [2.854714, 1.5115, 4.999172], [7.616155, 0.0, 1.763753], [1.517155, 1.5115, 1.763753], [3.198007, 0.0, 3.853294], [9.297007, 1.5115, 3.853294], [10.816493, 0.0, 1.151495], [4.717493, 1.5115, 1.151495], [-0.002331, 0.0, 4.465552], [6.096669, 1.5115, 4.465552]]}, "structure_after_relaxing_A": {"symbols": ["O", "O", "O", "O", "O", "O", "O", "O", "O", "O", "O", "O", "Al", "Ga", "Ga", "Ga", "Ga", "Ga", "Ga", "Ga"], "cell": [[12.198, 0.0, 0.0], [0.0, 3.023, 0.0], [-1.392654, 0.0, 5.615972]], "positions": [[1.8468, -0.0, 0.60522], [7.918745, 1.5115, 0.66678], [5.764301, 0.0, 1.457642], [11.782381, 1.5115, 1.432715], [9.418602, -0.0, 2.414952], [3.397301, 1.5115, 2.453494], [1.335237, 0.0, 3.164698], [7.413583, 1.5115, 3.123184], [5.131485, 0.0, 4.188862], [-1.013173, 1.5115, 4.158635], [8.913346, -0.0, 4.986986], [2.871451, 1.5115, 5.023259], [7.596848, -0.0, 1.773062], [1.50402, 1.5115, 1.763857], [3.229262, 0.0, 3.862202], [9.281853, 1.5115, 3.82525], [10.782343, -0.0, 1.141464], [4.758623, 1.5115, 1.17413], [-0.010473, -0.0, 4.452689], [6.130927, 1.5115, 4.490641]]}}], "superlattice": {"thicknesses_A": {"β-Al₀.₂₅Ga₁.₇₅O₃": 14.0, "β-Al₁.₅In₀.₅O₃": 14.2}, "atoms_held": [1, 4, 7, 10, 13, 16, 19, 21, 23, 25, 26, 28, 31, 34, 37, 39, 41, 44, 46, 48, 51, 53, 54, 56, 58, 60, 63, 66, 69, 72, 75, 78, 80, 82, 85, 88, 91, 93, 95, 98], "structure_before_relaxing_A": {"symbols": ["O", "O", "O", "O", "O", "O", "O", "O", "O", "O", "O", "O", "O", "O", "O", "O", "O", "O", "O", "O", "O", "O", "O", "O", "O", "O", "O", "O", "O", "O", "Al", "Al", "Al", "Ga", "Ga", "Ga", "Ga", "Ga", "Ga", "Ga", "Ga", "Ga", "Ga", "Ga", "Ga", "Ga", "Ga", "Ga", "Ga", "Ga", "O", "O", "O", "O", "O", "O", "O", "O", "O", "O", "O", "O", "O", "O", "O", "O", "O", "O", "O", "O", "O", "O", "O", "O", "O", "O", "O", "O", "O", "O", "In", "In", "Al", "Al", "In", "In", "In", "Al", "Al", "Al", "Al", "Al", "Al", "Al", "Al", "Al", "Al", "Al", "Al", "Al"], "cell": [[12.198, 0.0, 0.0], [0.0, 3.023, 0.0], [5.593875, 0.0, 28.238608]], "positions": [[1.8468, 0.0, 0.60522], [12.652146, 0.0, 6.221192], [11.259492, 0.0, 11.837164], [7.918745, 1.5115, 0.66678], [6.526091, 1.5115, 6.282752], [5.133437, 1.5115, 11.898724], [5.764301, 0.0, 1.457642], [4.371647, 0.0, 7.073614], [2.978993, 0.0, 12.689586], [11.782381, 1.5115, 1.432715], [10.389727, 1.5115, 7.048687], [8.997073, 1.5115, 12.664659], [9.418602, 0.0, 2.414952], [8.025948, 0.0, 8.030924], [6.633294, 0.0, 13.646896], [3.397301, 1.5115, 2.453494], [2.004647, 1.5115, 8.069466], [12.809993, 1.5115, 13.685438], [1.335237, 0.0, 3.164698], [12.140583, 0.0, 8.78067], [7.413583, 1.5115, 3.123184], [6.020929, 1.5115, 8.739156], [5.131485, 0.0, 4.188862], [3.738831, 0.0, 9.804834], [11.184827, 1.5115, 4.158635], [9.792173, 1.5115, 9.774607], [8.913346, 0.0, 4.986986], [7.520692, 0.0, 10.602958], [2.871451, 1.5115, 5.023259], [13.676797, 1.5115, 10.639231], [7.596848, 0.0, 1.773062], [6.204194, 0.0, 7.389034], [4.81154, 0.0, 13.005006], [1.50402, 1.5115, 1.763857], [12.309366, 1.5115, 7.379829], [10.916712, 1.5115, 12.995801], [3.229262, 0.0, 3.862202], [14.034608, 0.0, 9.478174], [9.281853, 1.5115, 3.82525], [7.889199, 1.5115, 9.441222], [10.782343, 0.0, 1.141464], [9.389689, 0.0, 6.757436], [7.997035, 0.0, 12.373408], [4.758623, 1.5115, 1.17413], [3.365969, 1.5115, 6.790102], [14.171315, 1.5115, 12.406074], [12.187527, 0.0, 4.452689], [10.794873, 0.0, 10.068661], [6.130927, 1.5115, 4.490641], [4.738273, 1.5115, 10.106613], [9.774559, 0.0, 17.432409], [8.525563, 0.0, 23.11188], [3.920283, 1.5115, 17.405626], [14.869287, 1.5115, 23.085097], [13.622419, 0.0, 18.32484], [12.373423, 0.0, 24.004311], [7.674953, 1.5115, 18.309932], [6.425957, 1.5115, 23.989403], [5.620069, 0.0, 19.457857], [16.569073, 0.0, 25.137328], [11.383894, 1.5115, 19.125572], [10.134898, 1.5115, 24.805043], [10.563666, 0.0, 14.301473], [9.31467, 0.0, 19.980944], [8.065674, 0.0, 25.660415], [4.79984, 1.5115, 14.633758], [15.748844, 1.5115, 20.313229], [14.499848, 1.5115, 25.9927], [14.759316, 0.0, 15.434491], [13.51032, 0.0, 21.113962], [12.261324, 0.0, 26.793433], [8.508781, 1.5115, 15.449399], [7.259785, 1.5115, 21.12887], [6.010789, 1.5115, 26.808341], [6.409175, 0.0, 16.326922], [5.160179, 0.0, 22.006393], [16.109183, 0.0, 27.685864], [12.263452, 1.5115, 16.353705], [11.014456, 1.5115, 22.033176], [9.76546, 1.5115, 27.712647], [15.749938, 0.0, 18.764735], [14.500942, 0.0, 24.444206], [9.501544, 1.5115, 18.565005], [8.252548, 1.5115, 24.244476], [12.631797, 0.0, 14.994595], [11.382801, 0.0, 20.674066], [10.133805, 0.0, 26.353537], [6.68219, 1.5115, 15.194325], [5.433194, 1.5115, 20.873796], [16.382198, 1.5115, 26.553267], [6.794376, 0.0, 18.071232], [5.54538, 0.0, 23.750703], [12.751831, 1.5115, 18.004244], [11.502835, 1.5115, 23.683715], [9.389359, 0.0, 15.688099], [8.140363, 0.0, 21.36757], [6.891367, 0.0, 27.047041], [3.431903, 1.5115, 15.755086], [14.380907, 1.5115, 21.434557], [13.131911, 1.5115, 27.114028]]}, "structure_after_relaxing_A": {"symbols": ["O", "O", "O", "O", "O", "O", "O", "O", "O", "O", "O", "O", "O", "O", "O", "O", "O", "O", "O", "O", "O", "O", "O", "O", "O", "O", "O", "O", "O", "O", "Al", "Al", "Al", "Ga", "Ga", "Ga", "Ga", "Ga", "Ga", "Ga", "Ga", "Ga", "Ga", "Ga", "Ga", "Ga", "Ga", "Ga", "Ga", "Ga", "O", "O", "O", "O", "O", "O", "O", "O", "O", "O", "O", "O", "O", "O", "O", "O", "O", "O", "O", "O", "O", "O", "O", "O", "O", "O", "O", "O", "O", "O", "In", "In", "Al", "Al", "In", "In", "In", "Al", "Al", "Al", "Al", "Al", "Al", "Al", "Al", "Al", "Al", "Al", "Al", "Al"], "cell": [[12.198, 0.0, 0.0], [0.0, 3.023, 0.0], [5.593875, 0.0, 28.238608]], "positions": [[1.766291, -0.0, 0.506234], [12.652146, 0.0, 6.221192], [11.211548, 0.0, 11.839002], [7.924389, 1.5115, 0.671052], [6.526091, 1.5115, 6.282752], [5.181416, 1.5115, 11.945019], [5.793915, 0.0, 1.475689], [4.371647, 0.0, 7.073614], [3.054612, 0.0, 12.745622], [11.776758, 1.5115, 1.483285], [10.389727, 1.5115, 7.048687], [8.949435, 1.5115, 12.620721], [9.429332, -0.0, 2.412968], [8.025948, 0.0, 8.030924], [6.697054, 0.0, 13.761094], [3.376385, 1.5115, 2.446612], [2.004647, 1.5115, 8.069466], [12.825225, 1.5115, 13.546786], [1.332401, -0.0, 3.148608], [12.140583, 0.0, 8.78067], [7.42368, 1.5115, 3.134602], [6.020929, 1.5115, 8.739156], [5.123865, -0.0, 4.178734], [3.738831, 0.0, 9.804834], [11.18119, 1.5115, 4.184436], [9.792173, 1.5115, 9.774607], [8.913346, 0.0, 4.986986], [7.492934, -0.0, 10.6002], [2.871451, 1.5115, 5.023259], [13.705117, 1.5115, 10.638534], [7.620917, 0.0, 1.794501], [6.204194, 0.0, 7.389034], [4.908248, 0.0, 13.090824], [1.501732, 1.5115, 1.696259], [12.309366, 1.5115, 7.379829], [10.835301, 1.5115, 12.983197], [3.20063, -0.0, 3.859286], [14.034608, 0.0, 9.478174], [9.293242, 1.5115, 3.830167], [7.889199, 1.5115, 9.441222], [10.805239, -0.0, 1.139496], [9.389689, 0.0, 6.757436], [7.95514, 0.0, 12.380232], [4.781273, 1.5115, 1.240222], [3.365969, 1.5115, 6.790102], [14.263801, 1.5115, 12.370555], [12.187527, 0.0, 4.452689], [10.787487, -0.0, 10.066335], [6.130927, 1.5115, 4.490641], [4.756718, 1.5115, 10.133566], [9.746365, -0.0, 17.427209], [8.525563, 0.0, 23.11188], [3.971992, 1.5115, 17.399314], [14.869287, 1.5115, 23.085097], [13.622419, 0.0, 18.32484], [12.366194, -0.0, 23.999659], [7.674953, 1.5115, 18.309932], [6.428314, 1.5115, 24.00249], [5.620069, 0.0, 19.457857], [16.559389, -0.0, 25.114063], [11.383894, 1.5115, 19.125572], [10.147193, 1.5115, 24.827819], [10.614836, 0.0, 14.393191], [9.31467, 0.0, 19.980944], [8.081531, 0.0, 25.662054], [4.774193, 1.5115, 14.468188], [15.748844, 1.5115, 20.313229], [14.481184, 1.5115, 25.995581], [14.814778, 0.0, 15.492895], [13.51032, 0.0, 21.113962], [12.298755, 0.0, 26.835326], [8.456838, 1.5115, 15.399115], [7.259785, 1.5115, 21.12887], [5.997657, 1.5115, 26.814392], [6.362438, -0.0, 16.310018], [5.160179, 0.0, 22.006393], [16.051758, -0.0, 27.583788], [12.24823, 1.5115, 16.387013], [11.014456, 1.5115, 22.033176], [9.786895, 1.5115, 27.758689], [15.749938, 0.0, 18.764735], [14.467687, 0.0, 24.447716], [9.501544, 1.5115, 18.565005], [8.268009, 1.5115, 24.253164], [12.717905, 0.0, 15.068836], [11.382801, 0.0, 20.674066], [10.163232, 0.0, 26.397586], [6.601424, 1.5115, 15.163899], [5.433194, 1.5115, 20.873796], [16.372813, 1.5115, 26.481524], [6.781346, -0.0, 18.064184], [5.54538, 0.0, 23.750703], [12.75851, 1.5115, 18.020284], [11.502835, 1.5115, 23.683715], [9.351038, 0.0, 15.694522], [8.140363, 0.0, 21.36757], [6.897428, -0.0, 27.023954], [3.506382, 1.5115, 15.722636], [14.380907, 1.5115, 21.434557], [13.157965, 1.5115, 27.202708]]}}, "run_times": ["r²SCAN relaxation of a strained layer in the DFT code, 2 runs (20 atoms): 20 to 27 s each on 16 vCPUs (AMD EPYC).", "r²SCAN bands and permittivity of a strained layer in the DFT code, 2 runs (20 atoms): 52 to 87 s each on 16 vCPUs (AMD EPYC).", "r²SCAN, HSE06, dielectric-dependent hybrid and spin–orbit levels of a strained layer in the DFT code, 2 runs (20 atoms): 42 to 97 s each on 16 vCPUs (AMD EPYC).", "r²SCAN relaxation of the superlattice (100 atoms): 59 s on 16 vCPUs (AMD EPYC)."]}